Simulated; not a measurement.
{"formula": "PdSeO3", "space_group": "C2/m", "property": "point defect", "of": {"defect": "interstitial O"}, "method": {"name": "r²SCAN+rVV10 supercell at one k-point, searched from several starting structures in PBEsol, corrected for its size, and set against HSE06's band edges", "program": "VASP 6.6.1, with our DFT code for the band edges and the permittivity, and pydefect 0.10.1 for the correction", "known_error": "This sort of defect wasn't checked systematically, but donors' levels deeper than 0.1 eV were 0.4 eV from measured ones on average, and anion vacancies' 0.6 eV; formation energies were 0.5 eV off for Schottky and Frenkel pairs, nearly all in halides, and a like calculation of neutral oxygen vacancies was 0.8 eV off."}, "notes": ["Charges from +2 to −2 were calculated, in a supercell of 50 atoms whose images lie 9.7 Å apart. There, at one mean-value k-point, away from Γ, VASP relaxed 17 defect structures with PBEsol, and then, with r²SCAN+rVV10, the best at each charge that the defect held. A relaxation stops, often at its first step in the second functional, once it is predicted to gain under 4 meV more in the first or 8 meV in the second, and that gain is counted. One that runs out of steps may have up to 50 meV left. The size correction (after Kumagai and Oba) uses a static permittivity of 5.1 to 7.6 by axis.", "By these energies the crystal can't form from O₂ at 1000 K and 1 bar (−1.10 eV for O), so, of the growths that its competing phases allow, the one that needs the least of that gas is taken, whether or not it is the best. These energies put the crystal 7 meV per atom above its competing phases of other formulas, which is within the functional's error, so it is taken as level with them, which narrows the chemical potentials' range or fixes them. From its element at 0 K, whatever else that would form, it costs 0.92 eV less.", "This method has missed carriers that trap themselves on low-spin Co in its oxides, so it may miss one on Pd here, and a level near a band edge may in truth be deeper."], "caution": "Some of these results are doubtful; see the notes after them.", "structure": {"cell": {"a": 6.582, "b": 7.082, "c": 7.017, "beta": 117.35}, "sites": [["Pd", "4e", 0.25, 0.25, 0], ["Se", "4i", 0.1691, 0, 0.3556], ["O", "4i", 0.1136, 0, 0.8655], ["O", "8j", 0.2244, 0.3083, 0.7096]], "relaxed_in": "r²SCAN+rVV10", "starting_structure": "a calculated one from the Materials Project"}, "values": {"host_band_gap_eV": 2.19, "stable_charges": [1, 0, -1], "further_charges_may_be_stable": true, "transition_levels": [{"charges": "+1/0", "above_valence_band_eV": 0.66, "below_conduction_band_eV": 1.53}, {"charges": "0/-1", "above_valence_band_eV": 2.09, "below_conduction_band_eV": 0.1}], "formation_energy_with_fermi_level_at_valence_band_top_eV": {"+1": 1.52, "0": 2.19, "-1": 4.28}, "formation_energy_with_fermi_level_in_mid_gap_eV": 2.19, "growth_for_these_energies": {"chemical_potentials_from_elements_at_0_K_eV": {"O": -0.92}, "in_equilibrium_with": ["the phases into which the crystal would decompose, in its place", "solid PdO from the Materials Project", "solid PdSe₂O₅ from the Materials Project", "solid PdSe from the Materials Project"]}, "unpaired_electrons": {"+1": 1, "0": 0, "-1": 1}, "capture_of_a_carrier": {"charge_before": 1, "captures": "electron", "zero_phonon_line_eV": 1.53, "relaxation_energy_eV": 0.9, "mean_phonon_energy_meV": null, "huang_rhys_factor": null, "classical_barrier_to_nonradiative_capture_eV": null, "emission_peak_if_radiative_eV": 0.63, "emission_width_at_300_K_eV": 0.52}}, "ground_state": {"method": "r²SCAN+rVV10", "program": "our DFT code", "energy_above_hull_meV_per_atom": 7, "magnetic_order": "none"}, "notes_on_the_results": {"notes": ["Aligned by the mean electrostatic potential, HSE06's valence-band top lies 0.85 eV below r²SCAN+rVV10's, and its conduction-band bottom 0.64 eV above r²SCAN+rVV10's, whose gap is 0.70 eV with the supercell's settings. Unless it is said below, a deep level stays put while those edges move, so its depth changes by that edge's shift.", "It isn't clear whether one of its orbitals shifts with a band edge from r²SCAN to HSE06, which leaves its level (+2/+1) unsettled.", "At a charge of −1, with one unpaired electron and 81% of the atoms' spin on two O, one Pd and one Se, it has 1 Se at 1.68 Å, and 2 O atoms have moved 0.9 to 1.0 Å away from it. At a charge of 0, it has 1 O at 1.45 Å, and one Se atom has moved 0.8 Å away from it. At a charge of +1, with one unpaired electron and 81% of the atoms' spin on one O and two Pd, it has 2 Pd at 1.98 Å. At a charge of +2, it has 2 Pd at 1.96 Å.", "At a charge of +1 the defect can capture an electron from the conduction-band bottom, which frees 1.53 eV. The atoms then rearrange, by 14.4 amu^½ Å in mass-weighted distance, and give 0.90 eV to phonons, so the emission peaks at 0.63 eV. Of that relaxation, 0.09 eV is the correction for the cell's size, mostly for the ions' polarisation beyond it. The motion and its forces are only those within the cell. An atom moves by 1.5 Å or more, so that distance is too long if a like site lies nearer. By the forces that set off that motion, the phonons' mean energy is 18 meV, and so the Huang–Rhys factor is 51. That makes the band 0.30 eV wide at half its height in the cold, and 0.52 eV at 300 K. The two states' parabolas cross 0.11 eV up, which is the classical barrier to capture without light. Any error in HSE06's gap passes into these energies. One pair of parabolas doesn't describe so long a move, so the phonons' energy, the Huang–Rhys factor and the barrier can't be trusted. In our tests in GaN, this method's emission peaks were 0.15 to 0.9 eV too low.", "The energy at a charge of +2 turns on whether one of its orbitals shifts with a band edge from r²SCAN to HSE06, so neither that nor its levels are settled. Whether a charge more positive than +1 is stable isn't known, since that turns on an energy that this method can't give.", "These numbers aren't settled, and are only for information. With the Fermi level at the valence-band top, the formation energy came out at 1.35 eV at a charge of +2 and 7.81 eV at −2. Counted from the valence-band top, the runs put the level (+2/+1) at 0.17 eV.", "The level (+1/0) lies inside r²SCAN's own valence band, and would leave the gap if it moved with that edge to HSE06's. The level (0/−1) lies inside r²SCAN's own conduction band, and would leave the gap if it moved with that edge to HSE06's. The level (0/−1) lies so near the conduction-band bottom that the charge −1 may not be stable. Each charge's spin was chosen at a k-point that splits degenerate levels, and in PBEsol unless another came close there, so a higher one may be the true one. Only its likeliest places were calculated, so a lower one may have been missed. Only the nearest neighbours are listed, so longer bonds may be left out.", "The remaining notes are on the crystal's structure and ground state.", "In our tests on compounds of Rh, Ir, Pd, Pt or Au with oxygen or a halogen, so narrow a gap in r²SCAN+rVV10 was typically 45 to 65% narrower than HSE06's, which may itself be too wide."]}, "run_times": {"this_property": ["Our DFT code, r²SCAN single point, 2 runs (10 atoms): 7 s (64 k-points) and 10 s (288 k-points) on 4 vCPUs (AMD EPYC).", "Our DFT code, r²SCAN single point with band energies (10 atoms, 144 k-points, bands at 258 k-points): 8 s on 16 vCPUs (AMD EPYC).", "Our DFT code, r²SCAN single point with band energies, 2 runs (10 atoms, 144 k-points): 7 s (bands at 22 k-points) and 11 s (bands at 4 k-points) on 4 vCPUs.", "Our DFT code, HSE06 single point with band energies (10 atoms, 128 k-points, bands at 2 k-points): 52 s on 16 vCPUs (AMD EPYC).", "Our DFT code, r²SCAN DFPT Γ-point phonons, permittivity and Born charges with their ground state (10 atoms, 288 k-points, further k-points of its own for the field's response): 3.7 min on 16 vCPUs (Intel Xeon).", "pydefect, finite-size charge corrections, 16 runs: 2 to 3 s each on 4 vCPUs (AMD EPYC), summing to 36 s.", "Its runs, timed or not, include those on the perfect crystal, and any on an element, but not those behind its hull of competing phases."]}}